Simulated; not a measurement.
{"formula": "LiTaO3", "space_group": "Cmcm", "property": "elastic stiffness", "method": {"name": "r²SCAN, from the stresses under small strains with the atoms relaxed, at 0 K", "program": "dft", "known_error": "In our tests of r²SCAN on semiconductors and insulators without moments, the bulk modulus was typically 6% from the measured one (167 crystals), and the shear modulus 4%, mostly too high (57)."}, "notes": ["The values leave out spin–orbit coupling.", "The remaining notes are on the crystal's structure and ground state.", "In a wide-gap oxide of Ti, V, Nb, Ta, Mo or W, the gap in r²SCAN is typically 0 to 15% below the measured edge of absorption, by our tests."], "caution": "Some of these results are doubtful; see the notes after them.", "values": {"bulk_modulus_GPa": null, "shear_modulus_GPa": null, "young_modulus_GPa": null, "poisson_ratio": null, "elastically_stable": null, "elastic_constants_GPa": null, "density_g_per_cm3": 7.24}, "measured": ["Measured on LiTaO3 (3m, R3c): density 7.45 g/cm³ (single crystal).", "Measured on LiTaO3 (trigonal, R3c): density 7.45 g/cm³ (single crystal, 298 K).", "Measured on LiTaO3 (R3c): density 7450 kg/m³ (single crystal, trigonal 3m)."], "structure": {"cell": {"a": 7.47, "b": 7.589, "c": 7.639}, "sites": [["Li", "4c", 0, 0.0142, 0.25], ["Li", "4c", 0, 0.4582, 0.25], ["Ta", "8d", 0.25, 0.25, 0], ["O", "8e", 0.3195, 0, 0], ["O", "8f", 0, 0.1841, 0.5613], ["O", "8g", 0.1832, 0.2344, 0.25]], "relaxed_in": "r²SCAN", "starting_structure": "a guess, made by putting other elements into another crystal's structure, and relaxing or resizing it with learned potentials"}, "ground_state": {"method": "r²SCAN", "program": "dft", "energy_above_hull_meV_per_atom": 51, "magnetic_order": "none"}, "notes_on_the_results": {"notes": ["A strain of about 1% moves atoms by up to 0.44 Å, and that cell ends about 23 meV per atom below the relaxed crystal. So the crystal is unstable, or only a small barrier keeps it from a lower structure, and there are no reliable elastic constants. Atoms of the site O3, counting that element's sites in the structure's order, move furthest, one of them roughly along [120], under the strain ε₃ = −1%, ε₆ = +1.5% (x along a and y in the plane of a and b).", "A linear fit to the stresses all the same gives, in GPa, C₁₁ = 391, C₁₂ = 5.8, C₁₃ = 10.2, C₂₂ = 386, C₂₃ = 27.8, C₃₃ = 335, C₄₄ = 80.1, C₅₅ = 76.7, C₆₆ = −167 (atoms relaxed under strains of about 1%, x along a and y in the plane of a and b). By those the crystal would be mechanically unstable, but such a fit can't show that it is. These numbers may be far off, and don't count as results.", "That fit includes the lower structure's stress, so its numbers aren't this crystal's.", "The remaining notes are on the crystal's structure and ground state.", "The crystal lies 51 meV per atom above another structure of this formula, a measured one (COD 2101846) in space group R3c."]}, "run_times": {"this_property": ["r²SCAN relaxation in a fixed cell for the elastic constants, 6 runs (20 atoms, 96 k-points): from 13 s (4 steps) to 43 s (7 steps) on 16 vCPUs (Intel Xeon), summing to 2.5 min."]}}